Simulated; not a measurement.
{"formula": "BaIn2Al", "space_group": "Cmcm", "property": "Bader charges", "method": {"name": "r²SCAN, with Bader's analysis of the density", "program": "our DFT code", "known_error": "In our tests on over 100 crystals, our DFT code's and VASP's mean charges of an element differed by 0.01 e in the median, and by about 0.3 e at most, in perchlorates, where our DFT code's match a calculation with all the electrons."}, "notes": ["A Bader charge is not an oxidation state: in a salt it's usually smaller, and in an alloy it also counts how the atoms share the space.", "Our own script averages the atoms' charges, and gives any maximum of the density on a bond between two like atoms of a non-metal or metalloid to those atoms.", "Electrons between the atoms, as in an electride, count as an atom's unless the density has a maximum there."], "structure": {"cell": {"a": 4.572, "b": 13.208, "c": 7.855}, "sites": [["Ba", "4c", 0, 0.0597, 0.25], ["In", "8f", 0, 0.3472, 0.0554], ["Al", "4c", 0, 0.7796, 0.25]], "relaxed_in": "r²SCAN", "starting_structure": "a calculated one from the Alexandria database"}, "values": {"mean_charges_e": {"Ba": 1.18, "In": -0.62, "Al": 0.06}, "mean_basin_volumes_Å3": {"Ba": 30.0, "In": 33.4, "Al": 21.7}}, "ground_state": {"method": "r²SCAN", "program": "our DFT code", "energy_above_hull_meV_per_atom": 99, "magnetic_order": "none"}, "run_times": {"this_property": ["Our DFT code, r²SCAN single point with Bader charges (8 atoms, 384 k-points): 60 s on 4 vCPUs (Intel Xeon)."]}}